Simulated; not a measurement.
{"formula": "Na2TlOsBr8", "space_group": "P2/m", "property": "effective masses", "method": {"name": "r²SCAN+rVV10 without spin–orbit coupling or phonons, as the bare bands' conductivity masses, averaged over each edge's carriers at 300 K", "program": "The DFT code and BoltzTraP2 26.3.1", "known_error": "We have no test on magnets or on bands as narrow as its holes', whose masses depend strongly on the functional, and whose real carriers often hop as small polarons."}, "notes": ["The layers lie in the bc plane.", "A carrier's mass is the harmonic mean over directions.", "The distance to the next band is the least at one k-point, among the states within 0.1 eV of the edge.", "Spin–orbit coupling on its heavy atoms can change the masses markedly.", "The moments are held in their order, which a real crystal may have lost at 300 K. Another order, even of nearly the same energy, can halve or double a heavy mass.", "The remaining notes are on the crystal's structure and ground state.", "Without a U, the gap in r²SCAN+rVV10 of a compound with moments on an open d shell can be several times too narrow.", "The magnetic orders were compared without spin–orbit coupling, which is strong on Os, and can change which is lowest.", "r²SCAN+rVV10 can choose the wrong magnetic order, or give one to a crystal that really has none."], "caution": "Some of these results are doubtful; see the notes after them.", "values": {"electron_mass_mₑ": 0.79, "electron_masses_by_direction_mₑ": {"along b": 0.5, "along [10−1]": 0.57, "at 9° from [101]": 31}, "electron_mass_within_layers_mₑ": 0.66, "electron_density_of_states_mass_mₑ": 2.1, "effective_density_of_conduction_states_at_300_K_per_cm3": 7.6e+19, "distance_to_the_next_conduction_band_of_its_spin_eV": 0.1, "hole_mass_mₑ": 6.8, "hole_masses_by_direction_mₑ": {"at 5° from [10−1]": 4.1, "at 4° from [101]": 7.9, "along b": 15}, "hole_mass_within_layers_mₑ": 7.9, "hole_density_of_states_mass_mₑ": 4.8, "effective_density_of_valence_states_at_300_K_per_cm3": 2.6e+20, "distance_to_the_next_valence_band_of_its_spin_eV": 0.26}, "structure": {"cell": {"a": 6.01, "b": 8.152, "c": 7.005, "beta": 92.14}, "sites": [["Na", "2i", 0, 0.2457, 0], ["Tl", "1c", 0, 0, 0.5], ["Os", "1f", 0, 0.5, 0.5], ["Br", "2m", 0.2754, 0, 0.1864], ["Br", "2n", 0.2369, 0.5, 0.2126], ["Br", "4o", 0.2422, 0.2808, 0.6462]], "relaxed_in": "r²SCAN+rVV10", "starting_structure": "a calculated one from the Alexandria database"}, "ground_state": {"method": "r²SCAN+rVV10", "program": "dft", "energy_above_hull_meV_per_atom": 48, "magnetic_order": "antiferromagnetic"}, "notes_on_the_results": {"notes": ["The gap of these bands, 0.28 eV, is well under HSE06's, 1.02, so their edges may be other states than the real ones, or have other shapes.", "The magnetic cell is twice as large as the crystal's primitive cell. That folds the bands, so the next band can be the same one, brought from another wavevector."]}, "run_times": {"this_property": ["r²SCAN+rVV10 single point with band energies, 7 runs (24 atoms, 60 k-points, spin-polarised): from 30 s (bands at 1 k-point) to 2.2 min (bands at 320 k-points) on 16 vCPUs (Intel Xeon), summing to 8.8 min.", "BoltzTraP2, band interpolation and Boltzmann transport (24 atoms, 10 bands, 567 irreducible k-points): 20 s on 4 vCPUs (AMD EPYC).", "Together these used 2.4 vCPU-hours."]}}